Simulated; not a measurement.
{"formula": "SrZn3Al2", "space_group": "P6/mmm", "property": "optical response and colour of a metal", "method": {"name": "r²SCAN", "program": "dft", "known_error": "In our tests on 21 metals, its reflectance near 633 nm missed the measured one by 4 percentage points in the median, but by 19 to 28 in copper, TiN and AuAl₂, and in an earlier test by 38 in VN."}, "notes": ["The spectrum is that of independent particles, without local fields or spin–orbit coupling. The free electrons' damping isn't calculated, but taken as 0.1 eV. The transitions between bands are smeared by 0.1 eV, and their lifetimes, which would smooth peaks and dips, are left out.", "A reflectance is a flat surface's at normal incidence, and the colour is that of its mirror reflection in daylight. They and ε are means over polarisations. The film is free-standing and has that mean ε, and the sunlight is AM1.5G. The sphere is far smaller than the wavelength, and a value for a range is a mean over photon energy. The dip is the lowest clear local minimum from 390 to 750 nm, and its place is only rough.", "The lowest plasmon is taken as the first energy at which ε₁ rises through zero with an ε₂ under 2, or under 5 if that zero is sharp. The strongest peak of energy loss can lie far higher. Over 8 eV ε₁ often grazes zero, so the plasmon can be many eV wide, and another zero could have counted. Its energy hasn't been tested against measurement."], "values": {"unscreened_plasma_energy_of_free_electrons_eV": 5.34, "least_unscreened_plasma_energy_over_polarisations_eV": 5.22, "polarisation_of_plasmon_and_onset": "none, as they are those of the mean ε", "lowest_plasmon_eV": 12.58, "interband_onset_eV": null, "reflectance_percent": {"450 nm": 70, "550 nm": 66, "633 nm": 67, "650 nm": 68}, "permittivity_at_633_nm": {"ε1": -14, "ε2": 28}, "dip_in_reflectance": {"wavelength_nm": 580, "reflectance_percent": 65}, "interband_ε2": {"0.5 eV": 35, "0.75 eV": 46, "1 eV": 55, "1.25 eV": 46, "1.5 eV": 35, "2 eV": 26, "3 eV": 13, "5 eV": 3.7}, "plasmonic_quality_−ε1/ε2_at_633_nm": 0.51, "colour_CIELAB": {"L*": 85, "a*": 1, "b*": -3, "C*": 3}, "sunlight_absorbed_by_an_opaque_piece_percent": 31, "daylight_through_a_10_nm_film_percent": 16, "width_of_hyperbolic_range_eV": 0.0, "absorption_of_a_small_sphere_in_water_um2_per_um3": {"400 to 700 nm": 11, "700 to 1350 nm": 3.4}, "mean_interband_ε2_from_800_to_2500_nm": 45}, "structure": {"cell": {"a": 5.644, "c": 4.125}, "sites": [["Sr", "1a", 0, 0, 0], ["Zn", "3g", 0.5, 0, 0.5], ["Al", "2c", "1/3", "2/3", 0]], "relaxed_in": "r²SCAN", "starting_structure": "a calculated one from the Alexandria database"}, "ground_state": {"method": "r²SCAN", "program": "dft", "energy_above_hull_meV_per_atom": 105, "magnetic_order": "none"}, "notes_on_the_results": {"notes": ["The free electrons' plasma energy is 5.34 eV (5.2 across c and 5.6 along c). With the transitions between bands, the lowest plasmon lies at 12.58 eV, where the mean ε₁ rises through zero and ε₂, with the free electrons' part, is 0.37.", "Up to 8 eV, the mean ε₂ of the transitions between bands has a local peak of 55 at 1.0 eV. It is already over 1 at 0.3 eV, the lowest energy that is looked at, so no onset is given. A clear window, in which it stays under 1 just above the plasmon, is looked for only where the plasmon lies under 5 eV.", "At 633 nm, by axis, ε is −7.5 + 22i across c and −28 + 40i along c. Depending on the polarisation, it reflects 62% across c and 77% along c, a contrast of 15 points.", "The absorption of a small sphere of it in water has no strong, clear peak between 0.5 and 5 eV, but rises to 84 μm² per μm³ by 5 eV. The sphere's plasmon needs ε₁ near −3.5 and a small ε₂.", "From 0.74 eV to 1.22 eV, ε₁ is negative for one polarisation and positive for another, and that is the widest of several such stretches. But to count as hyperbolic it has to be larger in size than ε₂ in both, and no such range is 0.05 eV wide. Within that stretch it comes nearest at 1.02 eV, where ε is −13 + 57i across c and 13 + 58i along c."]}, "run_times": {"this_property": ["r²SCAN single point with independent-particle optics (6 atoms, 704 k-points, 68 bands, k·p interpolation between the k-points): 39 s on 4 vCPUs (Intel Xeon)."]}}